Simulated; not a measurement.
{"formula": "Fe2P", "space_group": "P-62m", "property": "relaxed structure and ground state", "method": {"name": "rev-vdW-DF2", "program": "VASP 6.6.1", "in_general": "The crystal is relaxed with density functional theory in VASP, a plane-wave PAW code, using rev-vdW-DF2, a nonlocal van der Waals functional, with spin. DFT starts from a learned potential's guess (PET-MAD or PET-OMat) where that lies near the starting structure, and from the starting structure too where the guess goes far. A few collinear magnetic orders are tried wherever a moment survives, and the relaxation keeps the starting symmetry unless such an order lowers it. All this is at 0 K, for perfectly ordered crystals, without zero-point energy, spin–orbit coupling or a Hubbard U. VASP gives the energies, forces and stresses, and our own optimiser moves the atoms and the cell, with the stress corrected for the finite cutoff.", "caveats": ["This functional's exchange is a GGA's, which makes a magnetic insulator's gap far too narrow, or closes it. In our test rev-vdW-DF2 gave NiCl₂ 1.0 eV, where HSE06 gave 4.2."]}, "notes": ["This functional's exchange is a GGA's, which makes a magnetic insulator's gap far too narrow, or closes it. In our test rev-vdW-DF2 gave NiCl₂ 1.0 eV, where HSE06 gave 4.2."], "values": {"volume_Å3_per_atom": 10.95, "density_g_per_cm3": 7.21, "formation_energy_eV_per_atom": -0.472, "band_gap_eV": 0.0, "magnetic_order": "ferromagnetic", "net_spin_moment_μB_per_formula_unit": 2.9, "largest_atomic_spin_moment_μB": 2.13}, "structure": {"cell": {"a": 5.762, "c": 3.428}, "sites": [["Fe", "3f", 0.4096, 0, 0], ["Fe", "3g", 0.7431, 0, 0.5], ["P", "1a", 0, 0, 0], ["P", "2d", "1/3", "2/3", 0.5]], "relaxed_in": "rev-vdW-DF2", "starting_structure": "a measured one from the Crystallography Open Database", "before_relaxation": {"space_group": "P-62m", "cell": {"a": 5.868, "c": 3.458}, "sites": [["Fe", "3f", 0.404, 0, 0], ["Fe", "3g", 0.745, 0, 0.5], ["P", "1a", 0, 0, 0], ["P", "2d", "1/3", "2/3", 0.5]]}}, "measured": ["Measured at 295 K: a = 5.868 Å and c = 3.458 Å (Fujii et al., Journal of the Physical Society of Japan, 1979; COD 9012615). The relaxed volume is 4.4% smaller. In the measured cell, the relaxed fractional coordinates put every atom within 0.04 Å of its measured place."], "notes_on_the_results": {"notes": ["Relaxed Fe₂P: space group P-62m, 9 atoms in the primitive cell, 10.95 Å³ per atom, 7.21 g/cm³", "Neighbours: Fe1 has 5 P (1 at 2.36 and 4 at 2.44 Å) and 6 Fe (2 at 2.58 and 4 at 2.68 Å). Fe2 has 4 P (2 at 2.17 and 2 at 2.27 Å) and 8 Fe (2 at 2.56, 2 at 2.58 and 4 at 2.68 Å) [FeP₄ tetrahedron, angles 98 to 115°]. P1 has 9 Fe (6 at 2.27 and 3 at 2.36 Å) [PFe₉ tricapped trigonal prism]. P2 has 9 Fe (3 at 2.17 and 6 at 2.44 Å) [PFe₉ tricapped trigonal prism].", "Formation energy: −0.472 eV per atom, from ferromagnetic bcc Fe (space group Im-3m) and black P (space group Cmce; measured enthalpies usually start from red P or else from white P, which lies higher).", "Magnetism: undecided, since the lowest states are too close to rank with confidence. One has opposed spins and no net moment, and the results here are for another, which is ferromagnetic, with a net moment of 2.90 μB per formula unit (μ₀M = 1.029 T). The moments within atomic spheres, whose radii are about 0.4 of each atom's shortest bond and so grow with it, are Fe1 2.13, Fe2 0.81, P1 −0.04, P2 −0.05 μB.", "This is the lowest state found from 16 collinear starts. On the structure relaxed from parallel spins, rougher runs with fewer k-points give the states these energies in meV per Fe, by the share of pairs that are opposed: parallel, 0; none of Fe1–Fe1 at 3.02 Å and all at 3.43 Å (2.0 μB on only half of the Fe), +16.2; none of Fe2–Fe2 at 2.56 Å, none of Fe1–Fe2 at 2.58 Å, 2/3 at 2.68 Å, 2/3 of Fe1–Fe1 at 3.02 Å and none at 3.43 Å, +37. With each relaxed and with the full k-points, the best other state lies 1.2 meV per Fe higher. The list leaves out further states, from +52 up.", "Band gap (rev-vdW-DF2): none, so it is a metal. The density of states at the Fermi level, averaged over about 0.1 eV, is 1.10 per eV per atom. Its spin polarisation is 63%, in favour of the minority spin."]}, "run_times": {"this_calculation": ["VASP, rev-vdW-DF2 single point, 13 runs (9 atoms): from 71 s (96 k-points, spin-polarised, light settings) to 63 min (243 k-points, spin-polarised, light settings) on 16 vCPUs, summing to 2.2 h.", "VASP, rev-vdW-DF2 single point, 8 runs (18 atoms, spin-polarised): from 3.3 min (294 k-points) to 11 min (180 k-points, light settings) on 32 vCPUs (AMD EPYC), summing to 54 min.", "The learned potential PET-OMat, finite-difference Hessian to precondition DFT's relaxation, 4 runs: from 13 s (18 atoms) to 18 s (9 atoms) on 4 vCPUs, summing to 64 s.", "VASP, rev-vdW-DF2 relaxation, 2 runs (9 atoms, spin-polarised, 4 steps): 7.5 min (243 k-points) and 16 min (588 k-points) on 16 vCPUs.", "VASP, rev-vdW-DF2 relaxation, 2 runs (18 atoms, 5×5×5 k-mesh, spin-polarised): 32 min (6 steps) and 71 min (7 steps) on 32 vCPUs.", "VASP, rev-vdW-DF2 single point with band energies (9 atoms, 588 k-points, bands at 116 k-points, spin-polarised): 4.3 min on 16 vCPUs (Intel Xeon).", "Together these used 127 vCPU-hours."]}}